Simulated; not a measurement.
{"formula": "YTi2Si2", "space_group": "I4/mmm", "property": "magnetic moments under pressure", "method": {"name": "r²SCAN, from cells of slightly less and more volume with the shape and atoms relaxed, at 0 K", "program": "dft", "known_error": "In our tests of r²SCAN on three strongly magnetic metals, the net moment's fall with pressure was within 12% of the measured one in two of them, but three times too small in YFe₂, and in 29 crystals whose d ln m/d ln V was 1 or more, another meta-GGA found no magnetic order in half, and typically differed by a factor of two in the rest."}, "notes": ["The remaining notes are on the crystal's structure and ground state.", "r²SCAN can give a metal moments that are too large, or that the real one lacks, and can choose the wrong order."], "caution": "The crystal's structure or ground state is in some doubt; see the notes after the results.", "values": {"log_moment_slope_with_log_volume": 0.93, "hydrostatic_bulk_modulus_GPa": 110}, "structure": {"cell": {"a": 4.017, "c": 11.485}, "sites": [["Y", "2a", 0, 0, 0], ["Ti", "4d", 0, 0.5, 0.25], ["Si", "4e", 0, 0, 0.3958]], "relaxed_in": "r²SCAN", "starting_structure": "a calculated one from the Open Quantum Materials Database"}, "ground_state": {"method": "r²SCAN", "program": "dft", "energy_above_hull_meV_per_atom": 52, "magnetic_order": "antiferromagnetic"}, "notes_on_the_results": {"notes": ["With 2% less and more volume (steps of 0.02 in ln V), and the shape and atoms relaxed, in the same magnetic order, the pressure changes by +2.28 and −2.12 GPa, which is a bulk modulus of 110 GPa. Each 1% of volume changes a by 0.39% and c by 0.23%.", "The integral of the spin density's size, which is 0.42 μB per atom, changes by −1.87% when squeezed and by +1.87% when stretched, so d ln m/d ln V is 0.93.", "The remaining notes are on the crystal's structure and ground state.", "In its magnetic order, a distortion strains the crystal by up to 0.3% and shifts atoms by up to 0.02 Å, which is averaged out in the structure that is given."]}, "run_times": {"this_property": ["r²SCAN relaxation in a fixed cell, 6 runs (20 atoms, 288 k-points, spin-polarised): from 48 s (1 step) to 90 s (4 steps) on 16 vCPUs (Intel Xeon), summing to 7.0 min."]}}